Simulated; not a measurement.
{"formula": "La2NiCu2", "space_group": "C2/m", "property": "plasma frequency and Fermi velocity", "method": {"name": "r²SCAN", "program": "The DFT code and BoltzTraP2 26.3.1", "known_error": "In our tests on 28 metals, its plasma frequencies missed the measured ones by 13% in the median and were mostly too high, most of all in the magnets Fe and FeSn, at 1.7 and 2.6 times the measured."}, "notes": ["BoltzTraP2 interpolated the bands from 2130 irreducible k-points. The sums over the Fermi surface are at 300 K, without spin–orbit coupling. The plasma frequency is Drude's, unscreened. All electrons are taken to have one mean free path λ, which isn't calculated. Correlations that make electrons heavier are left out."], "values": {"plasma_frequency_eV": 2.92, "rms_fermi_velocity_1e5_m_per_s": 3.63, "resistivity_times_mean_free_path_1e-16_ohm_m2": 22.1, "lowest_plasma_frequency_eV": 2.47, "highest_plasma_frequency_eV": 3.32, "resistivity_times_mean_free_path_along_best_axis_1e-16_ohm_m2": 17.5, "resistivity_times_mean_free_path_along_worst_axis_1e-16_ohm_m2": 29.2}, "structure": {"cell": {"a": 10.735, "b": 4.015, "c": 11.507, "beta": 117.96}, "sites": [["La", "4i", 0.0624, 0, 0.3607], ["La", "4i", 0.203, 0, 0.1178], ["Ni", "4i", 0.2641, 0, 0.6864], ["Cu", "4i", 0.3747, 0, 0.4167], ["Cu", "4i", 0.4958, 0, 0.1141]], "relaxed_in": "r²SCAN", "starting_structure": "a calculated one from the Alexandria database"}, "ground_state": {"method": "r²SCAN", "program": "dft", "energy_above_hull_meV_per_atom": 7, "magnetic_order": "none"}, "notes_on_the_results": {"notes": ["The plasma frequency is 3.32 eV along b, 2.90 at 19° from the normal to the ab plane and 2.47 at 19° from a, with a root mean square of 2.92. On their own k-mesh, these sums have 0.54 states per eV and atom at the Fermi level.", "The resistivity times λ is 17.5 × 10⁻¹⁶ Ω m² along b, 22.4 at 7° from [101] and 29.2 at 11° from [10−1], with a harmonic mean of 22.1."]}, "run_times": {"this_property": ["r²SCAN single point with band energies, 9 runs (10 atoms, 240 k-points): from 16 s (bands at 111 k-points) to 69 s (bands at 710 k-points) on 16 vCPUs (AMD EPYC), summing to 6.3 min.", "BoltzTraP2, band interpolation and Boltzmann transport, 4 runs (10 atoms, 8 bands): from 5 s (282 irreducible k-points) to 30 s (2,130 irreducible k-points) on 4 vCPUs (Intel Xeon), summing to 47 s.", "Together these used 1.7 vCPU-hours."]}}